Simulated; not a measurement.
{"formula": "C14H10BrN3", "space_group": "Cc", "property": "refractive index and optical absorption", "method": {"name": "r²SCAN+rVV10 by independent particles, moved to HSE06's gap, without excitons, local fields, phonons or spin–orbit coupling", "program": "dft", "known_error": "In our tests on three crystals of molecules or rare-gas atoms the refractive index was 6 to 9% too high, partly because their relaxed cells are denser than the measured ones."}, "notes": ["Local fields, which are strong in a molecule or a molecular ion, would lower the index most along its bonds, and can halve the birefringence.", "The onsets rest on HSE06's gap, which is too narrow in such crystals, and leave out excitons, which lower a real edge and so take back much of that error, or reverse it. In our two tests, that gap lay 0.3 and 0.4 eV above the measured edge of absorption.", "Coordinates of k are in the reciprocal axes of the conventional cell.", "The remaining notes are on the crystal's structure and ground state.", "In a crystal of molecules, the gap in r²SCAN+rVV10 was typically 35 to 45% narrower than by G₀W₀ in our tests."], "values": {"refractive_index_at_long_wavelengths": 1.98, "electronic_permittivity": 3.91, "refractive_index_at_589_nm": 2.16, "refractive_index_at_589_nm_by_polarisation": {"at 40° from a": 1.61, "along b": 2.27, "at 45° from c": 2.5}, "birefringence_at_long_wavelengths": 0.664, "birefringence_at_589_nm": 0.893, "abbe_number": 4.9, "onset_of_direct_absorption_at_1_per_μm_eV": 3.0, "onset_above_band_gap_eV": 0.19, "onset_of_direct_absorption_at_10_per_μm_eV": 3.01, "direct_absorption_at_589_nm_per_μm": 0, "efficiency_of_an_ideal_solar_cell_0.5_μm_thick_by_direct_absorption_percent": 3.7}, "structure": {"cell": {"a": 4.089, "b": 20.8, "c": 14.17, "beta": 94.65}, "sites": [["C", "4a", 0, 0.0133, 0], ["C", "4a", 0.0024, 0.1431, 0.771], ["C", "4a", 0.0261, 0.2433, 0.4145], ["C", "4a", 0.1621, 0.0863, 0.1597], ["C", "4a", 0.1839, 0.2726, 0.765], ["C", "4a", 0.2019, 0.0144, 0.5737], ["C", "4a", 0.214, 0.1685, 0.8416], ["C", "4a", 0.2755, 0.0239, 0.1544], ["C", "4a", 0.3083, 0.2333, 0.8401], ["C", "4a", 0.3319, 0.079, 0.5681], ["C", "4a", 0.3757, 0.3175, 0.1963], ["C", "4a", 0.3843, 0.4243, 0.5045], ["C", "4a", 0.4676, 0.3872, 0.5843], ["C", "4a", 0.4715, 0.2526, 0.1938], ["H", "4a", 0.0524, 0.3113, 0.0752], ["H", "4a", 0.2259, 0.1143, 0.2231], ["H", "4a", 0.2544, 0.3228, 0.7633], ["H", "4a", 0.2329, 0.4048, 0.4452], ["H", "4a", 0.2438, 0.1095, 0.509], ["H", "4a", 0.3055, 0.1383, 0.9001], ["H", "4a", 0.3756, 0.2223, 0.1357], ["H", "4a", 0.3773, 0.3382, 0.5869], ["H", "4a", 0.4269, 0.0028, 0.2126], ["H", "4a", 0.4307, 0.4069, 0.2723], ["N", "4a", 0.0476, 0.4014, 0.133], ["N", "4a", 0.1583, 0.3411, 0.1264], ["N", "4a", 0.207, 0.2269, 0.4773], ["Br", "4a", 0.3731, 0.4659, 0.8875]], "relaxed_in": "r²SCAN+rVV10", "starting_structure": "a measured one from the Crystallography Open Database"}, "ground_state": {"method": "r²SCAN+rVV10", "program": "dft", "energy_above_hull_meV_per_atom": 311, "magnetic_order": "none"}, "notes_on_the_results": {"notes": ["Every transition is moved up by 0.66 eV, which makes the least direct gap 3.00 eV, as in HSE06. The band gap in HSE06 is 2.80 eV, and without phonons nothing is absorbed between the two.", "The transition across r²SCAN+rVV10's least direct gap, at the zone-boundary point k = (0.5, 0.5, −0.5), is allowed: its Kane energy 2|p|²/m is 1.50 eV, as a mean over polarisations. That is summed over the 2 transitions within about 0.03 eV of the lowest. Another strong transition lies only 0.14 eV higher, and isn't counted.", "Some polarisation reaches 1 per μm at 3.00 eV, and at 4.01 eV all of them do, a spread of 1.01 eV. The first polarisation lies along b and the last at 33° from a, 90° apart. In between, the strongest absorption falls back to 0.00 per μm, at 3.64 eV.", "Up to 10 eV, the mean ε₂, smoothed by 0.1 eV, has 5 peaks, of which the lowest in energy and the most prominent are 10 at 3.3 eV, 2.2 at 4.5 eV, 3.4 at 5.6 eV and 3.2 at 8.8 eV.", "Sunlight (AM1.5G) offers 3.1 mA/cm² above the band gap of 2.80 eV, of which a film 500 nm thick on a mirror, with no reflection at its front, absorbs 1.6 by direct transitions. With only the radiative loss of a perfect absorber with that gap, a film's efficiency would be 3.7%."]}, "run_times": {"this_property": ["HSE06 single point with band energies (56 atoms, 20 k-points, bands at 5 k-points): 61 s on 32 vCPUs (Intel Xeon).", "r²SCAN+rVV10 single point with independent-particle optics (56 atoms, 45 k-points, 229 bands, k·p interpolation between the k-points): 30 s on 16 vCPUs (AMD EPYC).", "r²SCAN+rVV10 single point with independent-particle optics (56 atoms, 45 k-points, 1 k-point for the optics, 74 empty bands): 27 s on 16 vCPUs (AMD EPYC).", "Together these used 48 vCPU-minutes."]}}